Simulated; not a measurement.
{"formula": "CdInPuBr6", "space_group": "P-31c", "property": "Bader charges", "method": {"name": "r²SCAN+U (U = 1 eV on Pu), with Bader's analysis of the density", "program": "our DFT code", "known_error": "In our tests on over 100 crystals, our DFT code's and VASP's mean charges of an element differed by 0.01 e in the median, and by about 0.3 e at most, in perchlorates, where our DFT code's match a calculation with all the electrons."}, "notes": ["A Bader charge is not an oxidation state: in a salt it's usually smaller, and in an alloy it also counts how the atoms share the space.", "Our own script averages the atoms' charges, and gives any maximum of the density on a bond between two like atoms of a non-metal or metalloid to those atoms.", "The values leave out spin–orbit coupling.", "The remaining notes are on the crystal's structure and ground state.", "r²SCAN+U can choose the wrong magnetic order, or give one to a crystal that really has none."], "caution": "The crystal's structure or ground state is in some doubt; see the notes after the results.", "values": {"mean_charges_e": {"Cd": 1.1, "In": 0.79, "Pu": 1.96, "Br": -0.64}, "mean_basin_volumes_Å3": {"Cd": 17.2, "In": 33.1, "Pu": 21.8, "Br": 41.2}}, "structure": {"cell": {"a": 7.331, "c": 14.175}, "sites": [["Cd", "2c", "1/3", "2/3", 0.25], ["In", "2b", 0, 0, 0], ["Pu", "2d", "2/3", "1/3", 0.25], ["Br", "12i", 0.0106, 0.3701, 0.1355]], "relaxed_in": "r²SCAN+U (U = 1 eV on Pu)", "starting_structure": "a calculated one from the Alexandria database"}, "ground_state": {"method": "r²SCAN+U", "program": "our DFT code", "energy_above_hull_meV_per_atom": 21, "magnetic_order": "ferromagnetic", "kind_of_order_is_decided_in_this_method": false}, "notes_on_the_results": {"notes": ["The basins leave out 3% of the cell, where the density is under 0.001 electrons per bohr³.", "The remaining notes are on the crystal's structure and ground state.", "The ground state's moments on plutonium are the spins alone, without the orbital moments that spin–orbit coupling brings. The real moments on plutonium, and their order, may be quite different, or they may vanish.", "The magnetic order is undecided, since the lowest states are too close to rank with confidence. The spins lie 7.3 Å or more apart and hardly couple, so they would be paramagnetic at all but the lowest temperatures.", "The gap depends on the order: in r²SCAN+U and on the same k-points, another state, with opposed spins and no net moment, has a gap that is 0.07 eV wider.", "An order of the f orbitals strains the crystal by up to 0.3% and shifts atoms by up to 0.02 Å, which is averaged out in the structure that is given."]}, "run_times": {"this_property": ["Our DFT code, r²SCAN+U single point with Bader charges (18 atoms, 60 k-points, spin-polarised): 75 s on 16 vCPUs (Intel Xeon)."]}}